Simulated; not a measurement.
{"formula": "CoGa2S4", "space_group": "I-42m", "property": "lattice thermal conductivity", "of": {"temperature_K": 600}, "method": {"name": "the phonons' Boltzmann equation with three-phonon, four-phonon and isotope scattering but none by spins, and wave-like tunnelling between branches, on forces from r²SCAN", "program": "The DFT code, phono3py 4.13 and FourPhonon 1.3, with our own scripts for the force constants", "known_error": "In our test of r²SCAN near 300 K on 44 crystals that are bonded in three dimensions, it lay typically 13% above single crystals' measured values and 50% above polycrystals', and one in ten was off by a factor of 2. None of those was a metal or a magnet, or held hydrogen."}, "notes": ["The crystal is taken as perfectly ordered, and any mixing of its elements on one kind of site, as in a solid solution, would usually lower the conductivity, and greatly if their masses differ widely.", "The conductivity is a mean over directions, for the perfect lattice as it is at 0 K, whether or not that survives to this temperature.", "The force constants were fitted to the forces in 72 randomly displaced supercells, with Born charges found by perturbation theory with PBEsol+U, on the crystal as relaxed in that, with a U of 3.32 eV on Co.", "The strongest bonds set the cubic forces' share, which says little of a loosely held atom.", "The carriers' medians are weighted by the heat that each mode carries, and that of the free path needn't be the product of the other two. These medians follow whichever modes still carry the heat, so more scattering can raise them.", "Branches are counted from the lowest at each wavevector.", "The phonons' mesh has 1,690 wavevectors, and a listed mode's share of the heat is that of all its equivalent wavevectors together. The modes nearest Γ also stand for the longer waves that the mesh misses, so their shares, and those of the lowest frequencies, depend on the mesh.", "Tunnelling between branches is in the conductivity, and is left out of the shares of the heat and of the medians.", "The heat capacity and the diffusivity too are the vibrations' alone.", "Wavevectors q are in the reciprocal axes of the conventional cell.", "The remaining notes are on the crystal's structure and ground state.", "r²SCAN can choose the wrong magnetic order, or give one to a crystal that really has none."], "caution": "The crystal's structure or ground state is in some doubt; see the notes after the results.", "values": {"conductivity_W_per_m_K": 8.1, "conductivity_by_axis_W_per_m_K": {"a": 8.3, "b": 8.3, "c": 7.7}, "isotopically_pure_conductivity_W_per_m_K": 8.2, "conductivity_in_100_nm_grains_W_per_m_K": 4.7, "conductivity_by_axis_within_one_100_nm_grain_W_per_m_K": {"a": 5.0, "b": 5.0, "c": 4.0}, "frequency_below_which_heat_is_carried_in_100_nm_grains_cm-1": {"50%": 69, "90%": 125}, "percent_of_heat_by_the_lowest_three_branches_in_100_nm_grains": 78, "lattice_thermal_diffusivity_mm2_per_s": 4.2, "isochoric_heat_capacity_MJ_per_m3_K": 1.95, "heat_carriers": {"median_free_path_nm": 67, "median_speed_km_per_s": 2.7, "median_lifetime_ps": 18, "percent_of_heat_capacity_that_carries_half_the_heat": 1.1}, "frequency_below_which_heat_is_carried_cm-1": {"50%": 54, "90%": 110}, "percent_of_heat_by_frequency_cm-1": {"0 to 20": 9, "20 to 40": 28, "40 to 60": 20, "60 to 80": 19, "80 to 100": 11, "100 to 120": 6, "120 to 140": 4, "over 140": 3}, "percent_of_heat_by_branch": {"1": 31, "2": 26, "3": 29, "4": 4, "5": 2, "6": 3, "7 to 21": 5}, "modes_that_carry_the_most_heat": [{"branch": 3, "at": "q = (1/13, 0, 0)", "equivalent_wavevectors": 4, "frequency_cm-1": 23, "speed_km_per_s": 4.6, "lifetime_ps": 130, "percent_of_heat": 3.9}, {"branch": 3, "at": "q = (1/13, 0, 1/5)", "equivalent_wavevectors": 8, "frequency_cm-1": 39, "speed_km_per_s": 4.7, "lifetime_ps": 52, "percent_of_heat": 3.3}, {"branch": 1, "at": "q = (1/13, 0, 1/5)", "equivalent_wavevectors": 8, "frequency_cm-1": 19, "speed_km_per_s": 2.4, "lifetime_ps": 160, "percent_of_heat": 2.7}, {"branch": 3, "at": "q = (0, 0, 1/5)", "equivalent_wavevectors": 2, "frequency_cm-1": 27, "speed_km_per_s": 4.4, "lifetime_ps": 140, "percent_of_heat": 2.5}, {"branch": 1, "at": "q = (1/13, 0, 0)", "equivalent_wavevectors": 4, "frequency_cm-1": 16, "speed_km_per_s": 3.1, "lifetime_ps": 160, "percent_of_heat": 2.1}, {"branch": 2, "at": "q = (1/13, 0, 1/5)", "equivalent_wavevectors": 8, "frequency_cm-1": 28, "speed_km_per_s": 3.5, "lifetime_ps": 48, "percent_of_heat": 1.7}, {"branch": 3, "at": "q = (1/13, 1/13, 1/5)", "equivalent_wavevectors": 8, "frequency_cm-1": 50, "speed_km_per_s": 5.1, "lifetime_ps": 25, "percent_of_heat": 1.6}, {"branch": 3, "at": "q = (1/13, 1/13, 0)", "equivalent_wavevectors": 4, "frequency_cm-1": 38, "speed_km_per_s": 5.2, "lifetime_ps": 46, "percent_of_heat": 1.5}], "heat_capacity_weighted_anharmonic_linewidth_percent_of_frequency": 1.5, "cubic_forces_at_classical_thermal_displacements_percent_of_harmonic": 25, "four_phonon_percent_of_heat_carrying_phonons_scattering": 12, "tunnelling_percent_of_conductivity": 2}, "structure": {"cell": {"a": 5.18, "c": 10.723}, "sites": [["Co", "2a", 0, 0, 0], ["Ga", "4d", 0, 0.5, 0.25], ["S", "8i", 0.2438, 0.2438, 0.3787]], "relaxed_in": "r²SCAN", "starting_structure": "a calculated one from the Alexandria database"}, "ground_state": {"method": "r²SCAN", "program": "dft", "energy_above_hull_meV_per_atom": 6, "magnetic_order": "antiferromagnetic"}, "notes_on_the_results": {"notes": ["The forces are those of the antiferromagnetic state that was calculated, at 0 K. Its spins then have less symmetry than the crystal, so the fit averages the force constants over their domains, and misses the harmonic forces by 1.0%. Heat that the spins carry is left out, and so is their scattering of phonons. That scattering would lower the lattice's part, above all where the spins are disordered. In our test at 300 K, MnF₂, MnO and MnTe, and NiO and Fe₂O₃ with a U, came out at 0.7 to 1.4 times their measured conductivities, but Cr₂O₃ at 3.4 times.", "The conductivity would be 14% higher without four-phonon scattering, and 1% lower in the relaxation-time approximation.", "Our own correction for the longest sound waves, which phono3py's mesh samples poorly, gives 10% of the conductivity.", "The grains' walls are taken to scatter every phonon. The conductivity in grains includes 0.15 W/(m K) of tunnelling, which was calculated again with the walls' scattering added to the modes' widths. The values by axis within one grain include tunnelling.", "By the fitted force constants, the lowest optical mode at Γ is 114 cm⁻¹, moving the atoms mostly perpendicular to c, with 35% of its kinetic energy on S, 33% on Ga and 32% on Co; and the lowest mode of the waves that double the cell, at q = (1/2, 0, 1/2), is 68 cm⁻¹, with 42% of its kinetic energy on Ga, 34% on S and 25% on Co. A mode can be low because its atoms are heavy, so these shares needn't show which atom is held most loosely.", "A separate calculation of its harmonic spectrum, by frozen waves, found no imaginary mode at its own wavevectors.", "The remaining notes are on the crystal's structure and ground state.", "The crystal lies 6 meV per atom above another structure of this formula, one from the Materials Project in space group I-4.", "Without a U, the gap in r²SCAN of a compound with moments on an open d shell can be several times too narrow."]}, "run_times": {"this_property": ["Drawing of randomly displaced supercells: 2 s on 4 vCPUs (AMD EPYC).", "r²SCAN single point, 76 runs (spin-polarised): from 11 s (42 atoms, 8 k-points) to 51 s (70 atoms, 12 k-points) on 16 vCPUs, summing to 31 min.", "PBEsol+U single point, 4 runs (14 atoms, spin-polarised): from 6 s (25 k-points, light settings) to 19 s (30 k-points) on 4 vCPUs, summing to 47 s.", "PBEsol+U single point (14 atoms, 144 k-points, spin-polarised): 12 s on 16 vCPUs (AMD EPYC).", "PBEsol+U search for the lowest filling of the orbitals, 2 runs (14 atoms, 15 k-points, spin-polarised, light settings): 18 to 22 s each on 4 vCPUs (Intel Xeon).", "PBEsol+U relaxation (14 atoms, 30 k-points, spin-polarised, 5 steps): 9 s on 16 vCPUs (AMD EPYC).", "PBEsol+U single point with band energies, 3 runs (14 atoms, 144 k-points, spin-polarised): from 10 s (bands at 11 k-points) to 21 s (bands at 78 k-points) on 16 vCPUs (AMD EPYC), summing to 48 s.", "PBEsol+U DFPT permittivity and Born charges with their ground state (14 atoms, 64 k-points, further k-points of its own for the field's response, spin-polarised): 55 s on 16 vCPUs (AMD EPYC).", "phono3py and FourPhonon, phonon Boltzmann transport with three-phonon scattering and randomly sampled four-phonon processes, after a fit of force constants to given forces (7 atoms, 1,690 three-phonon q-points): 4.3 min on 16 vCPUs (AMD EPYC).", "Together these used 10 vCPU-hours."]}}